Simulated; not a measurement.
{"material": "amorphous Sb₁₆Te₅₇S₂₇", "nominal_atomic_percent": {"S": 27.0, "Sb": 16.0, "Te": 57.0}, "how_its_cells_were_made": "A learned potential (a NEP) cooled 6 melts of about 100 atoms (starting temperature 1200 K) at 0.7 K/ps, under 0.3 GPa, and another, PET-MAD, annealed them. VASP, in r²SCAN+rVV10 without spin, then relaxed each glass's atoms and volume at 0 K. The melts were cooled under a load, which was chosen to bring six trial glasses near their measured densities. So fast a quench leaves more disorder than a real glass has, and the composition may really crystallise or unmix.", "cells": 6, "density": {"method": "The volume that VASP's r²SCAN+rVV10 gave after the learned potential's quench.", "known_error": "It was about 4% under the measured density in 32 chalcogenide glasses and films.", "g_per_cm3": 5.1}, "thermal_conductivity": {"method": "Calculated by the harmonic theory of Allen and Feldman, in r²SCAN+rVV10 without spin, by our plane-wave PAW DFT code. That relaxed each cell's atoms again at its volume, to 0.003 eV/Å, and found its force constants by perturbation theory, at 300 eV and Γ. They were interpolated to 4×4×4 wavevectors. The long-ranged forces of the Born charges are left out in every cell, where the filled and empty levels at that k-point, which may be a defect's, lie within 0.5 eV, and the levels there are smeared by 0.05 eV. A mode's diffusivity sums its couplings to the others by the heat flux, and we gave that sum's delta function a Gaussian's standard deviation of 0.31 to 0.32 meV, which is four spacings of the lower half of the modes. The modes have Bose–Einstein statistics, and the structure is frozen at every temperature. Anharmonicity, the long free paths of sound waves, any electrons' heat and a film's interfaces are left out.", "known_error": "It usually reads low, and it failed its check on changes. For about 35 chalcogenide glasses and films at room temperature, it gave a median of about 0.75 of the measured value, and 0.6 to 1.15 for eight in ten. Most bulk selenides read about 0.7, as did Ge₂Sb₂Te₅, the best-measured film, while one laboratory's films and two Te-rich glasses mostly read high. It followed the changes among bulk Ge–Ga–Se glasses, but among like tellurides it did worse than assuming none. Other temperatures are unchecked, and many such glasses soften or crystallise below 600 K.", "numerical_tests": "In tests on about ten chalcogenide cells, another k-point moved the value at 300 K by up to 4%, and the recommended 500 eV by about 1% at most. Leaving out the Born charges' forces lowered it by 2 to 6%. VASP's force constants, with our own sum, gave 7% more in one cell. Twice the atoms moved GeSe₂'s by −1 ± 3%.", "cautions": ["Some of these results are doubtful; see the notes after them."], "at_300_k_w_per_m_k": 0.14, "its_standard_error_over_the_cells": 0.002, "by_cell_at_300_k_w_per_m_k": {"1": 0.143, "2": 0.142, "3": 0.129, "4": 0.145, "5": 0.138, "6": 0.143}, "thermal_diffusivity_at_300_k_mm2_per_s": 0.116, "by_temperature_w_per_m_k": {"100 K": 0.13, "150 K": 0.136, "200 K": 0.138, "250 K": 0.139, "300 K": 0.14, "400 K": 0.14, "500 K": 0.141, "600 K": 0.141}, "notes_on_the_results": {"cautions": ["In cells 3 and 6, some interpolated modes away from Γ are imaginary, and are left out."]}}, "minimum_thermal_conductivity": {"method": "Cahill and Pohl's formula, for comparison, with the speeds of sound from Voigt's averages of VASP's r²SCAN+rVV10 elastic constants. For those a learned potential proposed how the ions follow a strain.", "known_error": "It reads high. For about 35 chalcogenides, the value at 300 K was a median 1.3 times the measured one, and 1.1 to 2.1 for eight in ten. Such cells' Young's moduli average about 14% under the measured ones, so the speeds are probably a little low.", "longitudinal_and_transverse_speeds_km_per_s": [2.27, 1.22], "at_300_k_w_per_m_k": 0.25, "at_high_temperature_w_per_m_k": 0.26}, "thermodynamics": {"method": "Our harmonic sums over the same r²SCAN+rVV10 modes of our DFT code, at constant volume.", "known_error": "They weren't checked against measurements. They leave out anharmonicity, expansion, the glass transition and the configurational entropy.", "heat_capacity_j_per_g_k": {"100 K": 0.187, "150 K": 0.214, "200 K": 0.226, "250 K": 0.233, "300 K": 0.237, "400 K": 0.241, "500 K": 0.243, "600 K": 0.245}, "vibrational_entropy_at_300_k_j_per_k_and_mole_of_atoms": 46.1, "zero_point_energy_mev_per_atom": 22.7}, "vibrations": {"method": "Our sums over the same harmonic r²SCAN+rVV10 modes and Allen–Feldman diffusivities of our DFT code, with the cells pooled. A participation ratio is 1 where all atoms share a mode's energy equally.", "known_error": "They weren't checked against measurements. In four cells of various glasses, VASP's wavenumbers agreed within about 5 cm⁻¹ (root mean square). So small a cell describes the lowest band poorly, and overstates a localised mode's participation ratio.", "columns": ["per cent of the modes", "their mean diffusivity in mm²/s", "per cent of the conductivity at 300 K", "their mean participation ratio at Γ"], "by_wavenumber_per_cm": {"0 to 50": [23.2, 0.272, 56.9, 0.42], "50 to 100": [28.7, 0.119, 30.6, 0.35], "100 to 150": [17.8, 0.046, 7.2, 0.2], "150 to 200": [13.2, 0.028, 3.2, 0.14], "200 to 250": [2.6, 0.009, 0.2, 0.04], "250 to 300": [7.1, 0.022, 1.2, 0.08], "300 to 350": [7.0, 0.014, 0.8, 0.07], "350 to 400": [0.1, 0.0, 0.0, 0.01], "400 to 450": [0.1, 0.0, 0.0, 0.02], "450 to 500": [0.1, 0.0, 0.0, 0.02]}}, "run_times": ["r²SCAN+rVV10 relaxation, perturbation theory and Allen–Feldman sums in our DFT code, 6 runs (100 atoms): 866 to 1,034 s each on 16 vCPUs (AMD EPYC)."]}